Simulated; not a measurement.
{"formula": "CrFeSi2", "space_group": "P2_1", "property": "orbital make-up of the electronic states", "method": {"name": "r²SCAN, with Löwdin's projections of the states", "program": "our DFT code", "known_error": "In our tests on 61 crystals, our DFT code and VASP agreed within 0.05 eV on a centre and 1 point on a share nine times in ten, but another choice of orbitals often changes a share by 10 to 60% of itself, and typically moves a centre by 0.1 eV, or by 0.3 for an early metal's d and 0.7 for a metal's p."}, "notes": ["Our DFT code projects the states on free atoms' orbitals, made orthogonal by Löwdin's method, and our own script averages over energy, so counts and shares are approximate.", "A shell's centre is the mean energy of the middle 80% of its filled states, over all its element's atoms, and its marks are the means around their 10% and 90% points. Its count includes its share of the bonds, so a formally empty shell has one too.", "Energies are from the Fermi level, and states are counted down to −12 eV, or −17 for Cr 3d and Si 3p. A shell may have gaps between its marks, so its centre is a mean and needn't be a level. Weight in a distant band can pull a mark far out, and the centre too.", "Densities of states are of both spins, and are converged to about 5%, except beside narrow peaks and in dips. Those at the Fermi level are averaged over about 0.1 eV, so beside a steep edge they take in its tail.", "The rest of the states lies in shells that aren't named, such as most elements' outer s, or in no orbital, as between the atoms. Most metals' empty p shells aren't projected on, so their neighbours' counts and shares take in part of that weight.", "The remaining notes are on the crystal's structure and ground state.", "r²SCAN puts the magnetic metals Cr, Fe and Co too low in energy beside many of their compounds, so one that has been made can seem unstable, most of all where that element is among its competing phases.", "r²SCAN can give a metal moments that are too large, or that the real one lacks, and can choose the wrong order."], "caution": "The crystal's structure or ground state is in some doubt; see the notes after the results.", "structure": {"cell": {"a": 4.489, "b": 4.58, "c": 4.513, "beta": 90.64}, "sites": [["Cr", "2a", 0.1421, 0, 0.106], ["Fe", "2a", 0.3618, 0.7258, 0.6204], ["Si", "2a", 0.1612, 0.207, 0.5946], ["Si", "2a", 0.3386, 0.5131, 0.1053]], "relaxed_in": "r²SCAN", "starting_structure": "a calculated one from the Materials Project"}, "values": {"filled_shells": {"Cr 3d": {"electrons_per_atom": 5.4, "centre_eV": -2.28, "lower_mark_eV": -5.8, "upper_mark_eV": -0.5}, "Fe 3d": {"electrons_per_atom": 7.0, "centre_eV": -2.32, "lower_mark_eV": -4.7, "upper_mark_eV": -0.7}, "Si 3p": {"electrons_per_atom": 2.8, "centre_eV": -4.71, "lower_mark_eV": -9.3, "upper_mark_eV": -1.7}}, "states_at_the_fermi_level_per_eV_per_atom": 0.23, "mean_states_per_eV_per_atom_in_ranges_from_the_fermi_level": {"−1.5 to 0 eV": 0.73, "−0.3 to 0 eV": 0.43, "0 to 0.3 eV": 0.41, "0 to 1.5 eV": 0.62}, "shares_at_the_fermi_level_percent": {"Cr 3d": 48, "Fe 3d": 39, "Si 3p": 8, "the rest": 5}, "states_at_the_fermi_level_per_eV_per_atom_of_its_element": {"Cr 3d": 0.45, "Fe 3d": 0.37, "Si 3p": 0.039}}, "ground_state": {"method": "r²SCAN", "program": "our DFT code", "energy_above_hull_meV_per_atom": 47, "magnetic_order": "antiferromagnetic", "kind_of_order_is_decided_in_this_method": false}, "notes_on_the_results": {"notes": ["Within 1.5 eV of the Fermi level the density of states, per eV and atom and averaged over about 0.1 eV, is highest (0.98) at the lower end of that range. Within 1.5 eV of the Fermi level it is lowest (0.23) at the Fermi level.", "The remaining notes are on the crystal's structure and ground state.", "The magnetic order is undecided, since the lowest states are too close to rank with confidence."]}, "run_times": {"this_property": ["Our DFT code, r²SCAN single point with density of states (16 atoms, 256 k-points, 1,680-point k-mesh for the density of states, spin-polarised): 2.5 min on 16 vCPUs (AMD EPYC)."]}}